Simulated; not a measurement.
{"formula": "TiPdSb", "space_group": "Pnma", "property": "Bader charges", "method": {"name": "r²SCAN, with Bader's analysis of the density", "program": "our DFT code", "known_error": "In our tests on over 100 crystals, our DFT code's and VASP's mean charges of an element differed by 0.01 e in the median, and by about 0.3 e at most, in perchlorates, where our DFT code's match a calculation with all the electrons."}, "notes": ["A Bader charge is not an oxidation state: in a salt it's usually smaller, and in an alloy it also counts how the atoms share the space.", "Our own script averages the atoms' charges, and gives any maximum of the density on a bond between two like atoms of a non-metal or metalloid to those atoms.", "Electrons between the atoms, as in an electride, count as an atom's unless the density has a maximum there.", "The values leave out spin–orbit coupling.", "The remaining notes are on the crystal's structure and ground state.", "r²SCAN can give a metal moments that are too large, or that the real one lacks, and can choose the wrong order."], "structure": {"cell": {"a": 6.632, "b": 4.216, "c": 7.883}, "sites": [["Ti", "4c", 0.0351, 0.25, 0.1943], ["Pd", "4c", 0.1377, 0.25, 0.5597], ["Sb", "4c", 0.2357, 0.25, 0.8823]], "relaxed_in": "r²SCAN", "starting_structure": "a calculated one from the Alexandria database"}, "values": {"mean_charges_e": {"Ti": 1.31, "Pd": -0.68, "Sb": -0.62}, "mean_basin_volumes_Å3": {"Ti": 12.1, "Pd": 19.0, "Sb": 24.0}}, "ground_state": {"method": "r²SCAN", "program": "our DFT code", "energy_above_hull_meV_per_atom": 74, "magnetic_order": "ferromagnetic"}, "run_times": {"this_property": ["Our DFT code, r²SCAN single point with Bader charges (12 atoms, 512 k-points, spin-polarised): 1.9 min on 16 vCPUs (Intel Xeon)."]}}